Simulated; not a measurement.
{"formula": "Nb2Al0.5In0.5C", "space_group": "P6_3/mmc", "property": "random alloy", "of": {"alloy": "Nb2Al1-xInxC", "x": 0.5}, "method": {"name": "r²SCAN on a special quasirandom cell of 64 atoms, at 0 K and without the entropy of mixing", "program": "The DFT code, and icet 4.0 for the arrangement", "known_error": "We have no test on such alloys, and in our tests on eight alloys of two metals, the mixing energy missed the measured or fitted one by 17 meV per atom on average, and by 48 in Cu–Au."}, "notes": ["Neither end member was found to have moments, and the cell was calculated without spin.", "The distances are means over each shared site's 12 nearest atoms."], "structure": {"cell": {"a": 3.141, "c": 14.234}, "sites": [["Nb", "4f", "1/3", "2/3", 0.5858], [{"Al": 0.5, "In": 0.5}, "2c", "1/3", "2/3", 0.25], ["C", "2a", 0, 0, 0]], "relaxed_in": "r²SCAN", "starting_structure": "one between the relaxed Nb2AlC and Nb2InC, both begun in the structure of Nb2AlC, which is a calculated one from the Materials Project"}, "values": {"mixing_energy_meV_per_atom": 11.2, "interaction_parameter_eV_per_shared_site": 0.179, "formation_energy_eV_per_atom": -0.549, "density_g_per_cm3": 7.34, "volume_Å3_per_atom": 15.2, "volume_above_vegards_law_percent": 0.2, "mean_nearest_neighbour_distances_Å": {"Nb–Al": 2.95, "Nb–In": 2.97, "Al–Al": 3.09, "Al–In": 3.14, "In–In": 3.18}}, "ground_state": {"method": "r²SCAN", "program": "dft", "energy_above_hull_meV_per_atom": 11}, "notes_on_the_results": {"notes": ["The mixing energy takes the end members on the cell's own k-points, and would be 10.9 meV per atom with them on their usual meshes. In our tests on small cells of metals, the k-points left errors of up to 4 meV per atom in the mixing energy.", "The structure is the supercell's average, in Nb2AlC's symmetry, and the atoms lie up to 0.09 Å from its sites. A learned potential took the relaxation's first steps, and DFT finished it.", "The formation energy is relative to bcc Nb, fcc Al, tetragonal In and graphite."]}, "run_times": {"this_property": ["r²SCAN single point, 5 runs (8 atoms): from 5 s (363 k-points, light settings) to 11 s (363 k-points, spin-polarised, light settings) on 4 vCPUs, summing to 41 s.", "r²SCAN relaxation (8 atoms, 432 k-points, 4 steps): 6 s on 4 vCPUs (AMD EPYC 9R45).", "r²SCAN single point with band energies (8 atoms, 507 k-points, bands at 164 k-points): 10 s on 4 vCPUs (Intel Xeon 6975P-C).", "The learned potential PET-MAD, first guess at the structure, which DFT may not use (8 atoms): 8 s on 4 vCPUs (AMD EPYC).", "r²SCAN single point, 5 runs (8 atoms): from 5 s (363 k-points, light settings) to 20 s (363 k-points, spin-polarised, light settings) on 4 vCPUs (Intel Xeon), summing to 52 s.", "r²SCAN single point, 3 runs: from 14 s (8 atoms, 864 k-points) to 5.8 min (64 atoms, 108 k-points) on 16 vCPUs, summing to 6.7 min.", "r²SCAN relaxation (8 atoms, 432 k-points, 4 steps): 23 s on 4 vCPUs (Intel Xeon).", "r²SCAN relaxation, 2 runs (4 steps): 14 s (8 atoms, 1,024 k-points) and 2.7 min (64 atoms, 50 k-points) on 16 vCPUs (Intel Xeon).", "r²SCAN single point with band energies (8 atoms, 432 k-points, bands at 164 k-points): 10 s on 4 vCPUs (Intel Xeon).", "The learned potential PET-MAD, relaxations of the shaken end members, with the choice of their supercell (64 atoms): 22 s on 4 vCPUs (Intel Xeon).", "icet and the learned potential PET-MAD, search for a special quasirandom structure, and its relaxation to start DFT from (64 atoms): 28 s on 4 vCPUs (Intel Xeon).", "Together these used 2.8 vCPU-hours.", "Its runs, timed or not, include those on its pure end members."]}}